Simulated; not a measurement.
{"molecule": "SnMe3(NC4H8)", "what": "The cross section and rate for the ionisation of trimethyl(pyrrolidino)tin by electrons, with its polarisability, in the gas", "formula": "C7H17NSn", "ligands": {"Me": "methyl", "NC4H8": "pyrrolidino"}, "about": "Each species is calculated as one molecule in vacuum, in its lowest form found. Molecules are chosen to fill series, and some have never been made.", "series": ["The ions of MMe3(NC4H8), in the gas", "The ions of SnMe3X, in the gas"], "method": {"structure": "The lowest form found of the neutral, a singlet, from starts that the learned potential OrbMol-v2 proposed. It was relaxed in ωB97X-D3(BJ), in PySCF.", "cross_section": "The binary-encounter-Bethe (BEB) model of Kim and Rudd (Phys. Rev. A 50, 3954), a formula with no fitted constant, on the binding and kinetic energies of Hartree–Fock orbitals from PySCF 2.15.1. Those are in def2-TZVP. The level with the largest share (97%) of the orbital that ωB97X-D3(BJ)'s ion lacks is moved to ωB97M-V's vertical ionisation energy, as is any that lies above that, and the others keep Hartree–Fock's energies, which are often too deep. The rates depend strongly on those levels, so they're rougher than the peak. It's the total over all the ions that a collision gives, but leaves out excitation followed by autoionisation. Orbitals of like energies are listed together. Atoms beyond Ne have that basis uncontracted, and SBKJC core potentials, after Huo and Kim (Chem. Phys. Lett. 319, 576). Ionisation from those cores is left out.", "on_G₀W₀'s_levels": "The same sum, on ωB97X-D3(BJ)'s orbitals in that basis, with their binding energies from PySCF's G₀W₀ (density-fitted, by analytic continuation), and with no level moved. Each estimates a band of the photoelectron spectrum, without spin–orbit coupling, though beyond about 20 eV a real band often breaks up into satellites. Levels that DFT puts deeper than 40 eV only keep DFT's energies, and are marked so. A level's make-up is Löwdin's, in the free atoms' orbitals.", "dipole_and_polarisability": "ωB97M-V without its VV10 term, in PySCF, with all electrons in x2c-TZVPPall and diffuse functions. The polarisability is the electronic part alone, from the dipole in small static fields."}, "checks_against_measurements": ["On 13 measured peak cross sections of main-group molecules (etchants, CO2 and halides of Si, Ga, Ge and Sn), BEB on Hartree–Fock's levels is off by a mean of 1.54 Å² (20.6%), and it misses the limits that were set beforehand (20% in values, 50% in their differences, and 85% of those with the right sign). Its mean signed error is -9.8%, and its largest is 3.71 Å². Its differences between related molecules are 38% off, and 10 of the 11 that are clearly not zero have the right sign. On those 13, BEB on G₀W₀'s levels is off by 22.7%, and misses the limits too. On 7 more (alcohols, oxides of nitrogen and C2H2), which are too few to judge, the two are off by 12.5% and 20.6%, or 16.1% and 19.5% with a rough value for SiMe4.", "The rates, and the cross sections away from the peak, aren't checked.", "On 240 measured photoelectron bands up to 20 eV, of 50 small closed-shell molecules with no metal (matched in order), G₀W₀ is off by a mean of 0.24 eV (1.6%) and at most 1.0 eV, which passes the limit of 3% that was set beforehand. On 58 measured first bands of closed shells, many with heavy atoms, G₀W₀ is off by a mean of 0.15 eV (1.3%) and at most 0.5 eV, which passes the limit of 3% that was set beforehand. Radicals' aren't checked.", "On 16 measured polarisabilities (of hydrides, halides, three metallocenes and OsO4), ωB97M-V is off by a mean of 0.31 Å³ (3.6%), which passes the limit of 6% that was set beforehand, as do its trends. It had no case like this one, so this counts as unchecked."], "vertical_ionisation_energy_eV": {"ωB97M-V": 7.56, "PBE0-D3(BJ)": 7.37, "r²SCAN-D4": 7.27, "B2GP-PLYP-D3(BJ)": 7.56}, "Hartree–Fock_orbitals_[binding_eV,kinetic_eV,electrons]": [[9.0, 40.8, 2, "moved to the ionisation energy"], [10.8, 26.9, 4], [11.6, 36.8, 2], [12.1, 30.5, 2], [12.8, 34.5, 4], [13.7, 36.9, 2], [14.7, 26.3, 8], [15.0, 25.1, 6], [15.5, 22.3, 2], [15.7, 28.7, 2], [17.6, 23.7, 2], [18.0, 25.6, 2], [21.1, 36.3, 4], [24.9, 32.6, 4], [25.5, 30.5, 2], [26.2, 37.3, 2], [27.2, 39.4, 2], [32.4, 42.5, 2], [305.2, 436.0, 14], [422.1, 601.9, 2]], "BEB_cross_section_Å²": {"8 eV": 0.0925, "10 eV": 0.54, "12 eV": 1.28, "15 eV": 3.44, "20 eV": 9.09, "30 eV": 17.2, "50 eV": 23.8, "70 eV": 25.1, "100 eV": 24.2, "200 eV": 19.0, "500 eV": 11.0, "1000 eV": 6.62}, "its_peak": {"eV": 72, "Å²": 25.1}, "BEB_rate_coefficient_for_Maxwellian_electrons_m³_per_s": {"kT = 2 eV": {"value": 8.3e-16, "with_the_methods'_highest_and_lowest_ionisation_energies": [8.3e-16, 9.5e-16]}, "kT = 3 eV": {"value": 5.6e-15, "with_the_methods'_highest_and_lowest_ionisation_energies": [5.6e-15, 6e-15]}, "kT = 5 eV": {"value": 3.4e-14, "with_the_methods'_highest_and_lowest_ionisation_energies": [3.4e-14, 3.5e-14]}, "kT = 10 eV": {"value": 1.7e-13, "with_the_methods'_highest_and_lowest_ionisation_energies": [1.7e-13, 1.8e-13]}}, "on_G₀W₀'s_levels": {"G₀W₀_levels_[binding_eV,kinetic_eV,electrons,make-up]": [[7.9, 42.2, 2, "69% N 2p"], [10.2, 28.0, 4, "70% C 2p"], [10.7, 37.5, 2, "40% C 2p, 35% N 2p"], [11.5, 31.0, 2, "52% C 2p, 47% H 1s"], [11.9, 35.4, 4, "78% C 2p"], [12.7, 37.2, 2, "49% C 2p, 25% N 2p"], [13.7, 27.6, 4, "58% C 2p, 36% H 1s"], [14.0, 25.7, 10, "59% C 2p, 36% H 1s"], [14.4, 23.4, 2, "62% C 2p"], [14.6, 29.7, 2, "57% C 2p, 28% H 1s"], [16.3, 24.7, 4, "54% C 2p, 20% H 1s"], [18.8, 37.8, 2, "33% C 2p, 25% H 1s"], [18.9, 36.6, 2, "31% C 2s, 29% H 1s"], [21.9, 33.5, 4, "52% C 2s, 39% H 1s"], [22.4, 31.1, 2, "50% C 2s, 36% H 1s"], [22.9, 38.3, 2, "53% C 2s, 23% H 1s"], [23.5, 39.9, 2, "43% C 2s, 21% C 2p"], [27.4, 42.8, 2, "35% C 2s, 32% N 2s"], [279.3, 435.5, 14, "99% C 1s", "DFT's"], [391.0, 601.4, 2, "100% N 1s", "DFT's"]], "BEB_cross_section_Å²": {"8 eV": 0.018, "10 eV": 0.412, "12 eV": 1.47, "15 eV": 4.5, "20 eV": 11.0, "30 eV": 20.0, "50 eV": 26.8, "70 eV": 28.0, "100 eV": 26.8, "200 eV": 20.8, "500 eV": 12.0, "1000 eV": 7.2}, "its_peak": {"eV": 69, "Å²": 28.0}, "BEB_rate_coefficient_for_Maxwellian_electrons_m³_per_s": {"kT = 2 eV": 9e-16, "kT = 3 eV": 6.5e-15, "kT = 5 eV": 4e-14, "kT = 10 eV": 2e-13}, "agreement": "Its first level, at 7.90 eV, is 4% above ωB97M-V's vertical ionisation energy. Its peak is 12% above that on Hartree–Fock's levels, and its rate at kT = 3 eV is 16% above theirs."}, "in_ωB97M-V": {"dipole_moment_D": 0.8, "mean_polarisability_Å³": 19.7}, "atoms_in_ωB97X-D3(BJ)_Å": "Sn 0.000 0.000 0.000; C -0.293 -0.630 2.021; H 0.666 -0.897 2.490; H -0.755 0.174 2.613; H -0.952 -1.511 2.059; C 1.176 1.771 -0.085; H 0.758 2.544 0.576; H 2.211 1.569 0.231; H 1.194 2.163 -1.113; C 0.786 -1.581 -1.186; H 1.811 -1.832 -0.876; H 0.803 -1.287 -2.246; H 0.166 -2.484 -1.085; C -4.001 0.176 -1.594; C -3.825 1.640 -1.120; C -2.531 1.614 -0.284; N -1.791 0.480 -0.823; C -2.792 -0.565 -0.991; H -4.956 -0.264 -1.268; H -3.970 0.120 -2.692; H -3.706 2.313 -1.981; H -4.684 2.002 -0.534; H -2.788 1.480 0.791; H -1.946 2.545 -0.369; H -2.415 -1.372 -1.641; H -3.088 -1.028 -0.023", "run_times": ["ωB97X-D3(BJ) relaxations of a neutral species, with its vibrations, and its single points in four functionals and with spin–orbit coupling, and its ions at that structure, its Hartree–Fock orbitals and its dipole in small fields, in PySCF (26 atoms): 846 s on 16 vCPUs (AMD EPYC).", "ωB97X-D3(BJ) single points of a neutral and its cation, with the neutral's Hartree–Fock orbitals and G0W0 levels, in PySCF (26 atoms): 490 s on 16 vCPUs (AMD EPYC)."]}